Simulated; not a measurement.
{"formula": "HgCd3Te4", "space_group": "I-42m", "property": "piezoelectric response", "method": {"name": "r²SCAN+rVV10, from the Berry phases and stresses of strained cells, the Born charges and the vibrations at Γ, at 0 K, with the response to a field in r²SCAN", "program": "dft", "known_error": "In our tests of r²SCAN on three crystals like wurtzite, d₃₃ was 2 to 20% from the measured one, and a soft crystal's coefficients, or those whose electrons' and atoms' parts largely cancel, can be much further off."}, "notes": ["The coefficients are the independent ones of one domain, in Voigt's notation, with x along a and y in the plane of a and b. e is for a held strain, and d for a free crystal.", "The values leave out spin–orbit coupling.", "The remaining notes are on the crystal's structure and ground state.", "Without spin–orbit coupling, a narrow gap in r²SCAN+rVV10 of a compound of Sb, Te, Hg or Tl can be too wide as well as too narrow.", "With spin–orbit coupling a gap in r²SCAN+rVV10 is usually too narrow, so it needn't be nearer the real one than the gap without."], "caution": "Some of these results are doubtful; see the notes after them.", "values": {"largest_longitudinal_e_C_per_m2": 0.11, "largest_longitudinal_d_pC_per_N": 2.7, "largest_shear_d_pC_per_N": 4.7, "size_of_hydrostatic_d_pC_per_N": 0.0, "largest_longitudinal_g_mV_m_per_N": 23.6, "largest_thickness_coupling_k2_percent": 0.1, "largest_shear_thickness_coupling_k2_percent": 0.4, "largest_clamped_film_e31f_C_per_m2": 0.1, "largest_harvesting_figure_GPa": 0.1, "e_C_per_m2": {"e14": -0.09, "e36": -0.09}, "d_pC_per_N": {"d14": -4.7, "d36": -4.7}, "elastic_constants_GPa": {"C11": 53.3, "C12": 37.8, "C13": 37.8, "C33": 53.4, "C44": 19.4, "C66": 19.5}}, "structure": {"cell": {"a": 6.518, "c": 13.042}, "sites": [["Hg", "2a", 0, 0, 0], ["Cd", "2b", 0, 0, 0.5], ["Cd", "4d", 0, 0.5, 0.25], ["Te", "8i", 0.2494, 0.2494, 0.3747]], "relaxed_in": "r²SCAN+rVV10", "starting_structure": "a calculated one from the Alexandria database"}, "ground_state": {"method": "r²SCAN+rVV10", "program": "dft", "energy_above_hull_meV_per_atom": 3, "magnetic_order": "none"}, "notes_on_the_results": {"notes": ["The longitudinal e is largest in size along (x, y, z) = (0.58, 0.58, 0.58), at −0.11 C/m². Of that, +0.79 comes from the electrons with the atoms held, and −0.90 from the atoms' shifts.", "A plate's most nearly longitudinal thickness vibration has a coupling k² of up to 0.1%, with the plate's normal along (x, y, z) = (0.58, 0.58, 0.58). Along it, the static permittivity with the cell held is 12.9, and the stiffness against stretching is 69 GPa. A shear thickness vibration's k² is up to 0.4%, with the normal along the lattice's [110]. Its motion is along (x, y, z) = (0.00, 0.00, 1.00), with an e of 0.09 C/m² in size and a stiffness at zero field of 19.4 GPa. The static permittivity along that normal is 12.9.", "In a film that its substrate holds in the plane, the transverse coefficient e₃₁,f, which is the charge on its faces for a stretch in the plane, is up to 0.10 C/m² in size, with the film's normal along (x, y, z) = (0.58, 0.58, 0.58). With that normal, e₃₁,f is +0.10 C/m² for any stretch in the plane. Of the +0.10, −0.74 comes from the electrons with the atoms held, and +0.84 from the atoms' shifts, to which the vibration at 132 cm⁻¹ (49% Cd and 46% Te, by kinetic energy) gives +0.48. The harvesting figure e₃₁,f²/ε is up to 0.1 GPa, with the normal along (x, y, z) = (0.58, 0.58, 0.58), where the film's relative permittivity is 12.9.", "In size, the largest longitudinal d is 2.7 pC/N, along (x, y, z) = (0.58, 0.58, 0.58). The largest voltage coefficient g of a plate with electrodes on its faces, which is d over the free crystal's permittivity, both along its normal, is 23.6 mV m/N, along (x, y, z) = (0.58, 0.58, 0.58). The largest shear coefficient of any cut is 4.7 pC/N in size, with the field along a, and the shear in the plane normal to the field. The crystal isn't polar, so an equal pressure on all sides gives no polarisation.", "The electrons' and the atoms' parts largely cancel, so e and the figures that follow from it are rough."]}, "run_times": {"this_property": ["r²SCAN+rVV10 finite-difference Γ-point phonons with their ground state (8 atoms, 147 k-points): 75 s on 16 vCPUs (Intel Xeon).", "r²SCAN DFPT permittivity and Born charges with their ground state (8 atoms, 147 k-points, 147-point k-mesh for the density and further k-points of its own for the field's response): 2.8 min on 4 vCPUs (Intel Xeon 6975P-C).", "r²SCAN+rVV10 single point with Berry-phase polarisation, 5 runs (8 atoms, 7×7×7 k-mesh): 3.3 to 7.5 min each on 4 vCPUs, summing to 26 min.", "Together these used 2.3 vCPU-hours."]}}